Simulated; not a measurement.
{"material": "amorphous Ta₆₄Si₁₈Hf₁₂Ti₆ oxide", "family": "amorphous high-κ oxides", "design": {"base": "Ta", "second": "Hf", "second_percent": 12, "third": "Ti", "third_percent": 6, "fourth": "Si", "fourth_percent": 18, "nitrogen": 0}, "nominal_atomic_percent": {"Hf": 3.61, "O": 69.88, "Si": 5.42, "Ta": 19.28, "Ti": 1.81}, "method": "One cell of this glass, which learned potentials quenched from the melt and DFT then relaxed. One cell's values scatter about the glass's. Springs kept the hot anions from pairing. So fast a quench leaves more disorder than a real glass has, and the composition may really crystallise or unmix. VASP then calculated the cells in r²SCAN+rVV10 at one k-point, without spin. A cell counts as relaxed if no force is over 0.15 eV/Å. A learned potential proposes how the ions follow a strain or a field, and directions in which it slides are pinned. That can leave one cell's modulus a fifth too high. The moduli are Voigt's averages, an upper bound. Neighbours are counted within 1.32 times the cation's usual distance to its three nearest anions, and their means are over the cations. The mean bond length averages each kind of bond's median. The formation energy is from the elements' crystals and molecules, whose runs had their own cutoff and k-meshes, with no correction. The electrons' responses are plain r²SCAN's. The spectrum is of independent electrons on a finer mesh, with the empty bands raised by HSE06's shift. Tauc's line is fitted where α is 30,000 to 200,000 per cm, and no gap is given where it ends well below the cells' lowest transitions. The index is at 633 nm, from ε∞ in a finite field, with that spectrum's dispersion.", "check_against_measurements": {"summary": "Against measurements on dense films and bulk glasses of oxides and oxynitrides, this method's mean error, and its root-mean-square error in a change, were: density 1% low and 5% (45 cases); Young's modulus 18% low and 21% (29 cases); index 1% high and 3% (34 cases); dielectric constant κ 3% low and 37% (76 cases); Tauc gap 13% low and 23% (31 cases, and 1 with no value). Over amorphous materials of all sorts, they were 1% high and 2% for 50 bond lengths, and 1% high and 13% for 53 coordination numbers. No formation energy or thermal conductivity was compared.", "properties": {"density": {"bar": "met", "least_change_taken_as_resolved": "12%"}, "Young's modulus": {"bar": "missed, with an error in a change of 21% (23% among films), against a bar of 11% and 64% for predicting no change", "least_change_taken_as_resolved": "26%"}, "refractive index": {"bar": "missed, with an error in a change of 4.1% among films, against a bar of 3.5% and 19% for predicting no change", "least_change_taken_as_resolved": "7%"}, "dielectric constant κ": {"bar": "missed, with an error in a change of 37% (45% among films), against a bar of 15% and 90% for predicting no change", "least_change_taken_as_resolved": "57%"}, "Tauc gap": {"bar": "missed, with an error in a change of 23%, against a bar of 9% and 39% for predicting no change", "least_change_taken_as_resolved": "26%"}, "mean bond length": {"bar": "missed, with an error in a change of 2.7% among films, against a bar of 2% and 22% for predicting no change", "least_change_taken_as_resolved": "4%"}, "mean coordination number": {"bar": "missed, with an error in a change of 13% (15% among films), against a bar of 10% and 69% for predicting no change", "least_change_taken_as_resolved": "17%"}}}, "atoms_in_the_cell": {"Hf": 4, "O": 67, "Si": 5, "Ta": 18, "Ti": 2}, "density_g_per_cm3": 6.457, "youngs_modulus_gpa": 94.697, "mean_coordination": 5.517, "mean_bond_length_angstrom": 1.945, "formation_energy_ev_per_atom": -3.103, "static_dielectric_constant": 14.41, "refractive_index": 1.977, "tauc_gap_ev": 4.737, "bulk_modulus_gpa": 71.501, "shear_modulus_gpa": 37.012, "electronic_dielectric_constant": 3.767, "hse06_gap_between_levels_at_gamma_ev": 4.729, "failures": [], "structure_from_the_learned_potential": {"cubic_cell_side_angstrom": 11.249, "positions_angstrom": {"Hf": [[0.994, 8.047, 9.45], [4.023, 3.868, 0.814], [2.605, 7.211, 5.958], [3.771, 5.167, 8.974]], "O": [[7.644, 9.915, 9.786], [0.371, 2.182, 10.15], [11.233, 9.182, 2.742], [6.512, 11.114, 4.841], [3.755, 6.509, 4.562], [3.927, 3.956, 7.297], [1.259, 10.583, 0.911], [4.368, 7.588, 0.968], [2.68, 0.47, 9.843], [5.571, 2.709, 5.529], [9.59, 0.463, 3.357], [5.502, 5.312, 10.075], [6.592, 9.202, 0.735], [3.588, 10.686, 4.55], [9.717, 4.915, 4.468], [3.586, 8.981, 6.519], [0.467, 1.606, 1.953], [10.994, 6.298, 9.821], [6.239, 0.757, 10.627], [0.531, 3.44, 3.969], [10.296, 3.643, 8.516], [4.45, 0.443, 6.905], [9.036, 7.824, 0.654], [2.686, 2.195, 0.295], [7.914, 9.763, 3.076], [3.053, 5.485, 11.16], [1.297, 6.832, 7.684], [4.142, 6.598, 7.335], [8.203, 5.915, 10.248], [8.059, 3.109, 9.195], [9.668, 5.765, 7.401], [0.979, 0.17, 3.898], [7.006, 5.398, 7.995], [10.162, 4.143, 11.173], [6.917, 4.787, 4.424], [1.791, 7.872, 11.232], [3.868, 3.377, 9.922], [4.658, 5.222, 2.231], [9.622, 0.707, 9.514], [6.634, 6.898, 2.605], [2.551, 1.78, 7.866], [8.373, 2.105, 0.317], [0.535, 4.554, 6.314], [11.144, 6.448, 1.581], [2.752, 3.53, 2.38], [2.764, 2.243, 5.0], [1.663, 10.984, 6.678], [0.774, 6.167, 4.411], [6.344, 7.592, 9.146], [5.204, 8.644, 3.863], [4.7, 9.904, 8.968], [9.718, 10.684, 0.837], [7.632, 2.267, 3.97], [1.705, 4.323, 8.933], [3.585, 7.297, 9.575], [8.996, 7.374, 3.409], [2.069, 9.449, 8.67], [5.768, 2.917, 0.859], [2.498, 7.41, 2.548], [8.044, 3.305, 6.275], [6.826, 0.732, 1.859], [3.124, 0.888, 2.42], [4.289, 10.409, 0.375], [10.591, 9.119, 9.54], [6.076, 8.858, 6.658], [8.669, 5.189, 1.682], [1.496, 8.532, 4.852]], "Si": [[6.789, 6.056, 9.494], [0.058, 4.728, 4.766], [3.228, 7.123, 11.189], [6.98, 3.285, 5.019], [6.802, 1.742, 0.558]], "Ta": [[4.519, 6.934, 2.822], [9.652, 2.582, 10.198], [3.935, 2.321, 6.409], [0.734, 7.471, 2.929], [2.839, 0.261, 0.699], [7.716, 0.419, 3.444], [9.791, 5.986, 0.19], [8.324, 5.673, 3.407], [11.051, 11.084, 2.24], [9.361, 10.302, 10.276], [2.143, 2.456, 9.661], [5.151, 9.856, 5.22], [4.962, 8.219, 8.027], [2.989, 10.973, 8.063], [7.73, 8.335, 1.932], [8.489, 4.279, 7.772], [1.824, 2.214, 3.226], [0.157, 5.236, 8.057]], "Ti": [[5.873, 10.247, 10.603], [1.892, 10.342, 5.022]]}}, "structure_relaxed_by_dft": {"cubic_cell_side_angstrom": 11.073, "positions_angstrom": {"Hf": [[0.896, 7.884, 9.299], [4.063, 4.044, 0.638], [2.673, 6.988, 5.926], [3.474, 5.211, 8.719]], "O": [[7.445, 9.775, 9.247], [0.455, 1.87, 9.878], [0.343, 9.237, 3.057], [6.226, 0.129, 4.753], [3.831, 6.436, 4.488], [3.369, 4.114, 6.899], [1.223, 10.424, 0.815], [4.352, 7.608, 0.933], [2.761, 0.356, 9.573], [5.455, 2.872, 5.579], [9.333, 0.613, 3.053], [5.268, 5.366, 10.362], [7.021, 9.402, 0.572], [3.259, 10.275, 4.316], [9.528, 4.993, 4.444], [3.59, 8.849, 6.553], [0.358, 1.671, 1.587], [10.81, 6.125, 9.696], [6.231, 0.896, 10.377], [0.336, 3.324, 3.792], [10.134, 3.501, 8.625], [4.269, 0.384, 6.478], [8.789, 7.536, 0.283], [2.886, 2.145, 0.156], [7.697, 9.725, 3.313], [2.837, 5.56, 10.852], [1.488, 6.484, 7.712], [4.302, 6.488, 7.201], [8.099, 5.286, 9.993], [8.1, 2.459, 9.106], [9.336, 5.542, 7.451], [0.829, 0.471, 3.705], [6.49, 4.799, 8.165], [10.183, 3.911, 0.091], [6.811, 4.944, 4.501], [1.805, 7.952, 11.018], [3.896, 3.434, 9.519], [4.728, 5.252, 2.151], [9.502, 0.282, 10.38], [6.731, 7.044, 2.588], [2.519, 1.69, 7.606], [8.278, 2.193, 0.618], [0.379, 4.328, 6.24], [11.012, 6.394, 1.553], [2.588, 3.7, 2.085], [2.715, 2.347, 4.647], [1.546, 10.774, 6.355], [0.909, 5.912, 4.337], [6.444, 7.265, 8.998], [5.136, 8.653, 3.764], [4.697, 9.797, 8.752], [9.529, 9.687, 1.309], [7.468, 2.469, 3.92], [1.595, 4.148, 8.873], [3.661, 7.344, 9.36], [9.189, 7.388, 3.211], [1.821, 9.283, 8.377], [5.71, 3.005, 0.804], [2.503, 7.331, 2.551], [7.925, 3.299, 6.32], [6.504, 0.771, 1.851], [3.039, 0.924, 2.303], [4.373, 10.218, 0.374], [10.242, 8.821, 9.351], [6.082, 8.82, 6.447], [8.497, 5.064, 1.723], [1.411, 8.216, 4.982]], "Si": [[6.582, 5.72, 9.545], [0.003, 4.589, 4.685], [3.226, 7.168, 10.946], [6.875, 3.423, 5.073], [6.714, 1.812, 0.582]], "Ta": [[4.552, 6.971, 2.776], [9.63, 2.261, 10.28], [3.708, 2.435, 6.151], [0.763, 7.36, 3.011], [2.869, 0.207, 0.596], [7.485, 0.63, 3.397], [9.711, 5.732, 0.25], [8.156, 5.755, 3.367], [10.877, 10.969, 2.129], [8.903, 9.56, 10.395], [2.206, 2.336, 9.426], [4.972, 9.854, 5.171], [5.128, 8.094, 7.901], [2.893, 10.674, 7.734], [7.986, 8.483, 2.011], [8.228, 4.031, 8.002], [1.704, 2.321, 2.888], [0.043, 5.02, 7.978]], "Ti": [[5.886, 10.231, 10.306], [1.557, 10.108, 4.688]]}}, "run_times": ["melt and quench on the learned potential PET-MAD-S 1.6 (with VASP's single points, to correct its pressure), 6 runs (96 to 103 atoms): 5,607 to 11,874 s each on 4 vCPUs (AMD EPYC, Intel Xeon).", "r²SCAN+rVV10 relaxation in VASP, 6 runs (96 to 103 atoms): 792 to 3,011 s each on 16 vCPUs (AMD EPYC, Intel Xeon).", "r²SCAN response to a field in VASP, 4 runs (96 to 103 atoms): 2,126 to 3,238 s each on 16 vCPUs (AMD EPYC).", "r²SCAN+rVV10 force constants in VASP, 4 runs (96 to 103 atoms): 618 to 913 s each on 16 vCPUs (AMD EPYC, Intel Xeon).", "r²SCAN+rVV10 elastic constants in VASP, 6 runs (96 to 103 atoms): 1,070 to 2,838 s each on 16 vCPUs (AMD EPYC, Intel Xeon).", "HSE06 levels in VASP, 4 runs (96 to 103 atoms): 243 to 475 s each on 16 vCPUs (AMD EPYC).", "r²SCAN optical spectrum in VASP, 4 runs (96 to 103 atoms): 572 to 997 s each on 16 vCPUs (AMD EPYC).", "r²SCAN response to a field in VASP (again, by damped steps, as the Born charges had missed their sum rule) (103 atoms): 5,249 s on 16 vCPUs (AMD EPYC)."]}